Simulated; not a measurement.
{"series": "Films of Ir2P (space group Fm-3m) with diffuse faces", "what_changes": "the face and the current's direction", "about": "These values are gathered from the members' own records, and the series may have further members that aren't given here. A pair of members is compared in the methods that have both. The methods disagree on it if two put it in opposite orders, each by more than any stated margin, and it's otherwise too close to tell if one is within that margin. Signs are counted likewise. A percentage is null where the mean size is within the margin. Agreement between methods doesn't show that they're right.", "quantities": [{"quantity": "the resistivity at 10 nm and 295 K, in µΩ cm", "methods_and_checks": ["Plane-wave PAW DFT, on perfect crystals, each at its functional's own 0 K lattice. Each film or square line is a flawless single crystal at 295 K, with the bulk's bands, and with walls that are assumed to scatter every electron diffusely. Grain boundaries, liners, surface states and confinement are left out, so the narrowest widths only show that model's limit. It's solved in the relaxation-time approximation, in which each state takes the transport time of the nearest patch of the Fermi surface in the bulk's full Boltzmann solution for scattering by phonons. A mean is over 192 evenly spread orientations, as for long grains in series. This model passed its lab check on elemental metals' films. With diffuse faces the main method differed from 16 measured rises in resistivity of thin single-crystal films, of 6 elemental metals and nearly all from one laboratory, by 39% on average (12 too low), where our limit for passing is 50%, and gave about half of the one magnet's. It differed from 12 less certain values by a factor of 1.5 on average. An earlier study of this model missed a stricter limit on more films. Lines are unchecked. No compound has a firm check. The indices count a conventional cell whose a, b and c are 5.55, 5.55 and 5.55 Å. In RPBE the program warned that its phonons hadn't converged with their meshes. Its lattice has imaginary harmonic phonons at 295 K in RPBE, of up to 1.9i meV. Whether the real crystal keeps this structure wasn't calculated."], "members": [{"member": "(001), with the current along [110]", "r²SCAN": 7.48, "PBEsol": 7.93, "r²SCAN with spin–orbit coupling": 9.54}, {"member": "(001), with the current at right angles to [110]", "r²SCAN": 7.48, "PBEsol": 7.93, "r²SCAN with spin–orbit coupling": 9.54}, {"member": "(110), with the current along [1-10]", "r²SCAN": 9.2, "PBEsol": 9.63, "r²SCAN with spin–orbit coupling": 9.98}, {"member": "(110), with the current at right angles to [1-10]", "r²SCAN": 7.13, "PBEsol": 7.56, "r²SCAN with spin–orbit coupling": 8.68}, {"member": "(111), with the current along [10-1]", "r²SCAN": 8.84, "PBEsol": 9.26, "r²SCAN with spin–orbit coupling": 9.98}, {"member": "(111), with the current at right angles to [10-1]", "r²SCAN": 8.84, "PBEsol": 9.26, "r²SCAN with spin–orbit coupling": 9.98}], "agreement": {"margin": 0.08, "all methods": {"on_each_member's_sign": {"agree": 6, "disagree": 0}, "on_each_pair's_order": {"agree": 11, "disagree": 0, "too_close_to_tell": 4}}, "PBEsol against r²SCAN": {"on_each_member's_sign": {"agree": 6, "disagree": 0}, "on_each_pair's_order": {"agree": 13, "disagree": 0, "too_close_to_tell": 2}, "mean_difference": 0.433, "mean_absolute_difference_as_percent_of_the_mean_size": 5.3, "mean_absolute_difference_in_changes_between_members_as_percent_of_their_mean_size": 1.5}, "r²SCAN with spin–orbit coupling against r²SCAN": {"on_each_member's_sign": {"agree": 6, "disagree": 0}, "on_each_pair's_order": {"agree": 11, "disagree": 0, "too_close_to_tell": 4}, "mean_difference": 1.46, "mean_absolute_difference_as_percent_of_the_mean_size": 17.8, "mean_absolute_difference_in_changes_between_members_as_percent_of_their_mean_size": 60.6}}}]}